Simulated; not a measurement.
{"material": "PtSTe on Mo₀.₂₅W₀.₇₅S₂", "family": "stacked monolayers of transition-metal dichalcogenides", "design": {"first": "Mo0.25W0.75S2", "second": "PtSTe"}, "what": "The band offsets of one monolayer on another. The barrier for an electron is the second sheet's conduction edge less the first's, and for a hole the first's valence edge less the second's. Where a sheet's two faces are of different elements, the one named last faces the other sheet. A polar sheet's free structure may be given either way up. No sheet's stability was tested. Structures are Cartesian, in Å.", "method": "Each free sheet is relaxed in r²SCAN+rVV10 within its structure type, after a rough relaxation in PBEsol. Its band edges against the vacuum are HSE06's, with r²SCAN's shift by spin–orbit coupling. A slightly strained common cell, relaxed in r²SCAN+rVV10, adds the dipole that joining makes. It stands for a twisted or incommensurate stack, on which the spacing and binding depend. The sheets' mixing of states and screening of each other are left out, as are excitons, and an alloy is one ordered cell. All is in VASP, without spin polarisation.", "check_against_measurements": {"summary": "Five measured barriers for electrons, all between dichalcogenides of Mo, W or Pt, were missed by 0.07 eV on average, and the difference between two that share a sheet by 0.13 eV, against 0.29 for predicting no change. Three are differences of excitons' energies that neglect their binding, so are probably too small (Baranowski 2017, Catanzaro 2023, Zhao 2024), one is converted from a valence offset (Li 2021, with Goryca 2019's gaps), and the only one from tunnelling spectra was missed by 0.26 eV (Zhang 2025). No polar sheet, no sheet of Zr, Hf or Pd, and no gap or binding energy was checked.", "properties": {"barrier for electrons": {"bar": "missed, with only five measured junctions and four independent changes, where it asks for six of each (their error in a change was 0.13 eV, against 0.29 for predicting none)", "least_change_taken_as_resolved": "0.3 eV"}}, "failed": {"barrier for holes": "an error in a change of 1.12 eV, against a bar of 0.35 and 1.07 for predicting no change, mostly through three doubtful measurements among nine"}}, "caution": "Some of these results are doubtful; see the notes after them.", "first": {"name": "Mo0.25W0.75S2", "formula": "MoW3S8", "structure_type": "trigonal prisms, with the metals ordered in a 2×2 cell", "edges_against_the_facing_vacuum_eV": {"r2SCAN": {"valence": -5.96, "conduction": -4.065}, "HSE06": {"valence": -6.17, "conduction": -3.912}, "HSE06_with_spin_orbit_shift": {"valence": -5.996, "conduction": -3.948}}, "edges_in_this_cell's_zone": ["K", "K"], "gap_eV": 2.048, "least_direct_gap_eV": 2.048, "vacuum_rise_from_far_to_facing_side_eV": -0.0, "before_relaxing": {"symbols": ["S", "Mo", "S", "S", "W", "S", "S", "W", "S", "S", "W", "S"], "cell": [[6.3142, 0.0, 0.0], [-3.1571, 5.468258, 0.0], [0.0, 0.0, 17.153204]], "positions": [[-0.0, 1.822753, 7.0], [0.0, 0.0, 8.576602], [-0.0, 1.822753, 10.153204], [-1.57855, 4.556881, 7.0], [-1.57855, 2.734129, 8.576602], [-1.57855, 4.556881, 10.153204], [3.1571, 1.822753, 7.0], [3.1571, 0.0, 8.576602], [3.1571, 1.822753, 10.153204], [1.57855, 4.556881, 7.0], [1.57855, 2.734129, 8.576602], [1.57855, 4.556881, 10.153204]]}, "relaxed": {"symbols": ["S", "Mo", "S", "S", "W", "S", "S", "W", "S", "S", "W", "S"], "cell": [[6.348721, 0.0, 0.0], [-3.17436, 5.498154, 0.0], [0.0, 0.0, 17.122658]], "positions": [[-0.0, 1.835131, 7.0], [-0.0, 0.0, 8.561329], [-0.0, 1.835131, 10.122658], [-1.58509, 4.580588, 7.0], [-1.58176, 2.752206, 8.561329], [-1.58509, 4.580588, 10.122658], [3.17436, 1.832718, 7.002283], [-0.0, 5.491895, 8.561329], [3.17436, 1.832718, 10.120376], [1.58509, 4.580588, 7.0], [1.58176, 2.752206, 8.561329], [1.58509, 4.580588, 10.122658]]}}, "second": {"name": "PtSTe", "formula": "PtTeS", "structure_type": "octahedra, like CdI₂", "edges_against_the_facing_vacuum_eV": {"r2SCAN": {"valence": -4.989, "conduction": -3.911}, "HSE06": {"valence": -5.158, "conduction": -3.717}, "HSE06_with_spin_orbit_shift": {"valence": -4.976, "conduction": -3.746}}, "edges_in_this_cell's_zone": ["Γ", "K"], "gap_eV": 1.23, "least_direct_gap_eV": 1.786, "vacuum_rise_from_far_to_facing_side_eV": -1.621, "before_relaxing": {"symbols": ["S", "Pt", "Te"], "cell": [[3.4463, 0.0, 0.0], [-1.72315, 2.984583, 0.0], [0.0, 0.0, 17.243592]], "positions": [[-0.0, 1.989722, 7.0], [0.0, 0.0, 8.359818], [1.72315, 0.994861, 10.243592]]}, "relaxed": {"symbols": ["S", "Pt", "Te"], "cell": [[3.755893, 0.0, 0.0], [-1.877947, 3.252699, 0.0], [0.0, 0.0, 16.6527]], "positions": [[-0.0, 2.168466, 7.0], [-0.0, 0.0, 8.208981], [1.877947, 1.084233, 9.6527]]}}, "alignment": "type II, with electrons in Mo₀.₂₅W₀.₇₅S₂ and holes in PtSTe, 1.12 eV apart", "barriers_from_first_into_second_eV": {"electron": 0.106, "hole": -0.924}, "stack": {"principal_strains": [[-0.0126, -0.0126], [0.0131, 0.0131]], "spacing_A": 3.657, "rigid_binding_meV_per_A2": 16.12, "rise_of_second_sheet_by_the_dipole_eV": -0.096, "before_relaxing": {"symbols": ["S", "Mo", "S", "S", "W", "S", "S", "W", "S", "S", "W", "S", "S", "Mo", "S", "S", "W", "S", "S", "W", "S", "S", "W", "S", "S", "Mo", "S", "S", "W", "S", "S", "W", "S", "S", "W", "S", "S", "Mo", "S", "S", "W", "S", "S", "W", "S", "S", "W", "S", "S", "Mo", "S", "S", "W", "S", "S", "W", "S", "S", "W", "S", "S", "Mo", "S", "S", "W", "S", "S", "W", "S", "S", "W", "S", "S", "Mo", "S", "S", "W", "S", "S", "W", "S", "S", "W", "S", "S", "Pt", "Te", "S", "Pt", "Te", "S", "Pt", "Te", "S", "Pt", "Te", "S", "Pt", "Te", "S", "Pt", "Te", "S", "Pt", "Te", "S", "Pt", "Te", "S", "Pt", "Te", "S", "Pt", "Te", "S", "Pt", "Te", "S", "Pt", "Te", "S", "Pt", "Te", "S", "Pt", "Te", "S", "Pt", "Te", "S", "Pt", "Te", "S", "Pt", "Te", "S", "Pt", "Te", "S", "Pt", "Te"], "cell": [[16.585713, 0.0, 0.0], [8.292857, 14.363649, 0.0], [0.0, 0.0, 23.267358]], "positions": [[15.40258, 10.941932, 7.0], [14.216326, 12.311699, 8.561329], [15.40258, 10.941932, 10.122658], [18.360414, 9.917308, 7.0], [17.176037, 11.279885, 8.561329], [18.360414, 9.917308, 10.122658], [13.031633, 8.891783, 7.002283], [17.766362, 8.212472, 8.561329], [13.031633, 8.891783, 10.120376], [15.994147, 7.86806, 7.0], [14.814741, 9.234943, 8.561329], [15.994147, 7.86806, 10.122658], [21.326048, 8.889982, 7.0], [20.139795, 10.259749, 8.561329], [21.326048, 8.889982, 10.122658], [7.69817, 7.865358, 7.0], [6.513793, 9.227935, 8.561329], [7.69817, 7.865358, 10.122658], [18.955101, 6.839833, 7.002283], [7.104117, 6.160522, 8.561329], [18.955101, 6.839833, 10.120376], [5.331903, 5.81611, 7.0], [4.152497, 7.182993, 8.561329], [5.331903, 5.81611, 10.122658], [10.663804, 6.838032, 7.0], [9.477551, 8.207799, 8.561329], [10.663804, 6.838032, 10.122658], [13.621639, 5.813408, 7.0], [12.437262, 7.175985, 8.561329], [13.621639, 5.813408, 10.122658], [8.292857, 4.787883, 7.002283], [13.027586, 4.108572, 8.561329], [8.292857, 4.787883, 10.120376], [11.255371, 3.76416, 7.0], [10.075966, 5.131043, 8.561329], [11.255371, 3.76416, 10.122658], [16.587273, 4.786082, 7.0], [15.401019, 6.15585, 8.561329], [16.587273, 4.786082, 10.122658], [2.959395, 3.761458, 7.0], [18.360731, 5.124036, 8.561329], [2.959395, 3.761458, 10.122658], [14.216326, 2.735934, 7.002283], [2.365342, 2.056622, 8.561329], [14.216326, 2.735934, 10.120376], [17.17884, 1.712211, 7.0], [15.999435, 3.079093, 8.561329], [17.17884, 1.712211, 10.122658], [5.925029, 2.734132, 7.0], [4.738775, 4.1039, 8.561329], [5.925029, 2.734132, 10.122658], [8.882863, 1.709508, 7.0], [7.698487, 3.072086, 8.561329], [8.882863, 1.709508, 10.122658], [3.554082, 0.683984, 7.002283], [8.288811, 0.004672, 8.561329], [3.554082, 0.683984, 10.120376], [14.809453, 14.02391, 7.0], [5.337191, 1.027143, 8.561329], [14.809453, 14.02391, 10.122658], [11.848498, 0.682182, 7.0], [10.662244, 2.05195, 8.561329], [11.848498, 0.682182, 10.122658], [23.099189, 14.021207, 7.0], [13.621956, 1.020136, 8.561329], [23.099189, 14.021207, 10.122658], [17.770408, 12.995683, 7.002283], [22.505137, 12.316371, 8.561329], [17.770408, 12.995683, 10.120376], [20.732922, 11.97196, 7.0], [19.553517, 13.338843, 8.561329], [20.732922, 11.97196, 10.122658], [9.479111, 12.993882, 7.0], [0.0, 0.0, 8.561329], [9.479111, 12.993882, 10.122658], [12.436945, 11.969258, 7.0], [11.252569, 13.331835, 8.561329], [12.436945, 11.969258, 10.122658], [7.108164, 10.943733, 7.002283], [11.842893, 10.264421, 8.561329], [7.108164, 10.943733, 10.120376], [10.070678, 9.92001, 7.0], [8.891273, 11.286893, 8.561329], [10.070678, 9.92001, 10.122658], [17.332179, 5.965859, 16.267358], [19.51451, 6.217852, 15.058377], [18.205112, 7.98181, 13.614658], [14.276916, 3.697914, 16.267358], [16.459247, 3.949908, 15.058377], [15.149849, 5.713865, 13.614658], [11.221653, 1.42997, 16.267358], [13.403984, 1.681963, 15.058377], [12.094586, 3.445921, 13.614658], [19.950976, 12.013711, 16.267358], [22.133307, 12.265705, 15.058377], [20.823909, 14.029662, 13.614658], [16.895713, 9.745766, 16.267358], [19.078044, 9.99776, 15.058377], [17.768646, 11.761717, 13.614658], [13.84045, 7.477822, 16.267358], [16.022781, 7.729815, 15.058377], [14.713383, 9.493773, 13.614658], [10.785187, 5.209877, 16.267358], [12.967518, 5.461871, 15.058377], [11.65812, 7.225828, 13.614658], [7.729924, 2.941933, 16.267358], [9.912255, 3.193926, 15.058377], [8.602857, 4.957884, 13.614658], [4.674661, 0.673988, 16.267358], [6.856992, 0.925982, 15.058377], [5.547594, 2.689939, 13.614658], [16.459247, 13.525674, 16.267358], [18.641578, 13.777668, 15.058377], [9.039323, 1.177976, 13.614658], [13.403984, 11.257729, 16.267358], [15.586315, 11.509723, 15.058377], [14.276917, 13.273681, 13.614658], [10.348721, 8.989785, 16.267358], [12.531052, 9.241778, 15.058377], [11.221654, 11.005736, 13.614658], [7.293458, 6.72184, 16.267358], [9.475789, 6.973834, 15.058377], [8.166391, 8.737791, 13.614658], [4.238195, 4.453896, 16.267358], [6.420526, 4.705889, 15.058377], [5.111128, 6.469847, 13.614658], [17.768645, 2.185951, 16.267358], [3.365263, 2.437945, 15.058377], [18.641578, 4.201902, 13.614658], [23.006239, 14.281656, 16.267358], [0.31, 0.17, 15.058377], [15.586314, 1.933958, 13.614658], [9.912255, 12.769693, 16.267358], [12.094586, 13.021686, 15.058377], [2.492331, 0.421995, 13.614658], [6.856992, 10.501748, 16.267358], [9.039323, 10.753741, 15.058377], [7.729925, 12.517699, 13.614658], [20.387442, 8.233803, 16.267358], [5.98406, 8.485797, 15.058377], [21.260375, 10.249754, 13.614658]]}, "relaxed": {"symbols": ["S", "Mo", "S", "S", "W", "S", "S", "W", "S", "S", "W", "S", "S", "Mo", "S", "S", "W", "S", "S", "W", "S", "S", "W", "S", "S", "Mo", "S", "S", "W", "S", "S", "W", "S", "S", "W", "S", "S", "Mo", "S", "S", "W", "S", "S", "W", "S", "S", "W", "S", "S", "Mo", "S", "S", "W", "S", "S", "W", "S", "S", "W", "S", "S", "Mo", "S", "S", "W", "S", "S", "W", "S", "S", "W", "S", "S", "Mo", "S", "S", "W", "S", "S", "W", "S", "S", "W", "S", "S", "Pt", "Te", "S", "Pt", "Te", "S", "Pt", "Te", "S", "Pt", "Te", "S", "Pt", "Te", "S", "Pt", "Te", "S", "Pt", "Te", "S", "Pt", "Te", "S", "Pt", "Te", "S", "Pt", "Te", "S", "Pt", "Te", "S", "Pt", "Te", "S", "Pt", "Te", "S", "Pt", "Te", "S", "Pt", "Te", "S", "Pt", "Te", "S", "Pt", "Te", "S", "Pt", "Te", "S", "Pt", "Te"], "cell": [[16.585713, 0.0, 0.0], [8.292857, 14.363649, 0.0], [0.0, 0.0, 23.420912]], "positions": [[15.402576, 10.939643, 7.01585], [14.218199, 12.312426, 8.588054], [15.402928, 10.94551, 10.169707], [18.359815, 9.917624, 7.016262], [17.177458, 11.282432, 8.591597], [18.362415, 9.918666, 10.170199], [13.030598, 8.892278, 7.017925], [17.768391, 8.210779, 8.593795], [13.026776, 8.891139, 10.167893], [15.995096, 7.867838, 7.018151], [14.813307, 9.234764, 8.594888], [15.995506, 7.866599, 10.173183], [21.32233, 8.891501, 7.011177], [20.139448, 10.259039, 8.590671], [21.324502, 8.884505, 10.163446], [7.700527, 7.869138, 7.007066], [6.512205, 9.22682, 8.586138], [7.69817, 7.860508, 10.156688], [18.954223, 6.838497, 7.015237], [7.10416, 6.160338, 8.575773], [18.961002, 6.833294, 10.163145], [5.329974, 5.817826, 7.003515], [4.153042, 7.180645, 8.584212], [5.334884, 5.810002, 10.151921], [10.66507, 6.84043, 7.008543], [9.476401, 8.207906, 8.584539], [10.657142, 6.835603, 10.159315], [13.624463, 5.81681, 7.014313], [12.435037, 7.176601, 8.589579], [13.617814, 5.814691, 10.168069], [8.293408, 4.789322, 7.001848], [13.026225, 4.109985, 8.587181], [8.289827, 4.78597, 10.145069], [11.257249, 3.762456, 7.006367], [10.074426, 5.130424, 8.577837], [11.248256, 3.762591, 10.155665], [16.584967, 4.78671, 7.015574], [15.400833, 6.155994, 8.594038], [16.588447, 4.78378, 10.167652], [2.957764, 3.759445, 7.007847], [18.362533, 5.121226, 8.588096], [2.967584, 3.756551, 10.15804], [14.215391, 2.737293, 7.01523], [2.365526, 2.05487, 8.584543], [14.210708, 2.737497, 10.163155], [17.174837, 1.710142, 7.012681], [15.997336, 3.077875, 8.590723], [17.179875, 1.71022, 10.165595], [5.921352, 2.734402, 7.0], [4.739431, 4.103025, 8.575614], [5.926464, 2.73682, 10.146972], [8.884321, 1.708334, 7.001641], [7.697388, 3.072935, 8.571283], [8.880694, 1.7149, 10.149671], [3.553993, 0.683337, 7.010163], [8.290033, 0.006898, 8.57954], [3.562361, 0.688011, 10.156058], [14.810844, 14.019116, 7.00648], [5.339414, 1.027177, 8.57778], [14.814238, 14.028319, 10.156712], [11.851165, 0.682991, 7.009561], [10.661175, 2.052958, 8.578811], [11.845591, 0.689448, 10.160416], [23.102323, 14.019637, 7.013957], [13.62275, 1.020432, 8.588449], [23.100927, 14.021279, 10.16772], [17.772498, 12.995434, 7.013029], [22.506607, 12.315168, 8.59081], [17.770525, 13.004932, 10.159681], [20.733669, 11.970477, 7.014162], [19.554161, 13.34149, 8.587294], [20.73214, 11.971954, 10.164965], [9.478543, 12.996902, 7.013567], [8.293055, 14.363598, 8.5908], [9.480583, 12.997384, 10.167113], [12.438073, 11.968697, 7.01362], [11.253981, 13.33434, 8.588038], [12.440285, 11.972922, 10.164644], [7.10808, 10.943066, 7.015339], [11.841387, 10.264706, 8.591291], [7.107869, 10.9387, 10.16333], [10.06929, 9.921708, 7.012906], [8.89075, 11.288429, 8.590159], [10.065829, 9.917878, 10.165662], [17.331428, 5.965677, 16.420912], [19.511503, 6.220285, 15.230596], [18.202454, 7.983969, 13.815601], [14.275342, 3.695999, 16.417072], [16.457828, 3.950205, 15.230024], [15.150504, 5.715074, 13.81544], [11.223351, 1.428018, 16.418568], [13.405225, 1.68055, 15.228521], [12.098892, 3.444232, 13.820131], [19.951222, 12.012984, 16.418109], [22.134744, 12.266053, 15.228956], [20.825985, 14.02638, 13.817069], [16.896521, 9.74414, 16.417145], [19.07813, 9.997258, 15.229076], [17.768478, 11.757389, 13.816827], [13.839985, 7.4774, 16.419147], [16.022725, 7.728892, 15.229809], [14.71444, 9.490943, 13.814229], [10.785777, 5.20774, 16.418361], [12.968081, 5.46116, 15.229553], [11.662658, 7.227139, 13.818439], [7.72924, 2.942875, 16.418369], [9.913865, 3.192923, 15.23128], [8.606005, 4.960057, 13.826396], [4.673556, 0.674543, 16.418815], [6.855973, 0.923779, 15.231462], [5.543756, 2.689475, 13.825965], [16.458323, 13.522752, 16.417951], [18.642767, 13.775467, 15.230148], [9.04019, 1.17267, 13.824291], [13.40502, 11.25789, 16.419137], [15.586934, 11.505662, 15.228976], [14.27511, 13.267878, 13.819944], [10.350489, 8.991987, 16.418338], [12.532558, 9.241923, 15.228603], [11.222545, 11.005922, 13.815807], [7.293449, 6.724027, 16.419567], [9.476913, 6.976424, 15.232064], [8.169399, 8.742374, 13.819745], [4.236847, 4.456111, 16.41609], [6.419069, 4.708539, 15.230753], [5.108141, 6.476037, 13.822282], [17.766832, 2.185994, 16.420372], [3.362475, 2.438636, 15.230579], [18.63587, 4.205068, 13.819262], [23.005751, 14.280655, 16.419789], [0.308902, 0.16977, 15.229209], [15.586373, 1.934079, 13.816392], [9.91125, 12.770692, 16.418102], [12.094771, 13.02014, 15.229562], [2.488296, 0.421103, 13.819439], [6.859668, 10.501897, 16.417819], [9.040448, 10.755259, 15.228811], [7.730478, 12.518576, 13.815811], [20.387893, 8.234401, 16.420225], [5.984442, 8.488116, 15.230042], [21.260606, 10.252061, 13.817265]]}}, "notes_on_the_results": {"warnings": ["One barrier is too near zero for this method to settle the type of alignment."]}, "run_times": ["r²SCAN+rVV10 relaxation of a free sheet in VASP, on 5×5 k-points (12 atoms): 1,694 s on 16 vCPUs (AMD EPYC).", "r²SCAN and HSE06 bands of a free sheet in VASP, on 6×6 k-points (12 atoms): 238 s on 60 vCPUs (Intel Xeon).", "r²SCAN bands of a free sheet with spin–orbit coupling in VASP, on 6×6 k-points (12 atoms): 165 s on 60 vCPUs (Intel Xeon).", "r²SCAN+rVV10 relaxation of a free sheet in VASP, on 8×8 k-points (3 atoms): 341 s on 16 vCPUs (Intel Xeon).", "r²SCAN and HSE06 bands of a free sheet in VASP, on 12×12 k-points (3 atoms): 122 s on 16 vCPUs (AMD EPYC).", "r²SCAN bands of a free sheet with spin–orbit coupling in VASP, on 24×24 k-points (3 atoms): 206 s on 16 vCPUs (Intel Xeon).", "r²SCAN+rVV10 search for the stack's spacing in VASP, on 2×2 k-points (141 atoms): 6,068 s on 60 vCPUs (AMD EPYC).", "r²SCAN+rVV10 relaxation of the stack in VASP, on 2×2 k-points, 2 runs (141 atoms): 3,577 to 6,004 s each on 60 vCPUs (AMD EPYC).", "r²SCAN+rVV10 energy and dipole of the stack in VASP, on 2×2 k-points (141 atoms): 4,012 s on 60 vCPUs (AMD EPYC).", "r²SCAN+rVV10 energy and dipole of the stack's lower sheet in VASP, on 2×2 k-points (84 atoms): 10,288 s on 60 vCPUs (AMD EPYC).", "r²SCAN+rVV10 energy and dipole of the stack's upper sheet in VASP, on 2×2 k-points (57 atoms): 1,177 s on 60 vCPUs (AMD EPYC)."]}